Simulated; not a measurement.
{"formula": "LaPt2AuSi", "space_group": "P4/nmm", "property": "relaxed structure and formation energy", "method": {"name": "r²SCAN", "program": "our DFT code", "known_error": "On alloys and other crystals with few anions or none in our tests, it missed measured formation enthalpies by 0.05 eV per atom and volumes by 1.5% on average. Its competing phases and elements may have used any of our builds. Put on one zero, their energies agreed within 0.13 meV per atom in nine of ten, but about one magnetic run in fifty ended in another state."}, "notes": ["A learned potential took the relaxation's first steps, and DFT finished it. No distortion of lower symmetry was looked for, except any that an order of spins or orbitals brings, so the crystal may be unstable against one.", "The values with spin–orbit coupling rest on a further run, with no atom moved. All the others leave it out. In our tests on six compounds, our DFT code and VASP differed by 0.01 eV per atom on average in the coupling's effect on the formation energy.", "The hull is built from a list of measured and predicted phases of these elements, in the same method. Most of those were relaxed by a learned potential and then loosely by DFT, which in a few left the potential's cell as it was.", "In our tests the cohesive energies of 22 transition metals missed by 0.4 eV per atom on average, and a compound carries its elements' errors in proportion.", "The states at the Fermi level are averaged over about 0.1 eV.", "A label such as Pt1 counts that element's sites, in the structure's order.", "The formation energy is relative to double hcp La, fcc Pt, fcc Au and diamond Si.", "Our list of phases has no other structure of this formula, so none was compared."], "structure": {"origin_choice": 2, "cell": {"a": 4.205, "c": 10.997}, "sites": [["La", "2c", 0.25, 0.25, 0.2525], ["Pt", "2a", 0.75, 0.25, 0], ["Pt", "2c", 0.25, 0.25, 0.6739], ["Au", "2b", 0.75, 0.25, 0.5], ["Si", "2c", 0.25, 0.25, 0.8856]], "relaxed_in": "r²SCAN", "before_relaxation": {"source": "a guess, made by putting other elements into another crystal's structure, and relaxing or resizing it with learned potentials", "space_group": "P4/nmm", "origin_choice": 2, "cell": {"a": 4.218, "c": 10.874}, "sites": [["La", "2c", 0.25, 0.25, 0.2565], ["Pt", "2a", 0.75, 0.25, 0], ["Pt", "2c", 0.25, 0.25, 0.6731], ["Au", "2b", 0.75, 0.25, 0.5], ["Si", "2c", 0.25, 0.25, 0.8861]]}}, "values": {"formation_energy_eV_per_atom": -1.056, "energy_above_hull_meV_per_atom": 0, "cohesive_energy_eV_per_atom": 5.73, "band_gap_eV": 0.0, "states_at_fermi_level_per_eV_per_atom": 0.46, "unenhanced_sommerfeld_coefficient_mJ_per_K2_per_mol_of_atoms": 1.08, "density_g_per_cm3": 12.88, "volume_Å3_per_atom": 19.44, "magnetic_order": "none", "formation_energy_with_spin_orbit_eV_per_atom": -1.033, "band_gap_with_spin_orbit_eV": 0.0, "states_at_fermi_level_with_spin_orbit_per_eV_per_atom": 0.49, "dimensions_of_bonding": 3, "is_polar": false, "nearest_neighbours_Å": {"Pt–Si": 2.33, "Pt–Au": 2.84, "La–Pt": 3.08}, "neighbours": {"La": "8 Pt (4 at 3.08 and 4 at 3.48 Å), 4 Si at 3.34 Å and 4 Au at 3.44 Å", "Pt1": "4 Si at 2.45 Å, 4 Pt at 2.97 Å and 4 La at 3.48 Å", "Pt2": "1 Si at 2.33 Å, 4 Au at 2.84 Å and 4 La at 3.08 Å", "Au": "4 Pt at 2.84 Å, 4 Au at 2.97 Å and 4 La at 3.44 Å [cuboctahedron]", "Si": "5 Pt (1 at 2.33 and 4 at 2.45 Å) and 4 La at 3.34 Å"}, "shortest_distances_of_other_pairs_Å": {"Si–Si": 3.9}, "lowest_mixture_of_other_formulas": [{"formula": "LaPt3Si", "space_group": "P4mm", "share_of_atoms": 0.473, "formation_energy_eV_per_atom": -1.175, "structure_is_from": "the Materials Project"}, {"formula": "La14Au51", "space_group": "P-6", "share_of_atoms": 0.255, "formation_energy_eV_per_atom": -0.712, "structure_is_from": "the Materials Project"}, {"formula": "LaPt2Si2", "space_group": "P4/nmm", "share_of_atoms": 0.239, "formation_energy_eV_per_atom": -1.189, "structure_is_from": "the Materials Project"}, {"formula": "La3Pt23Si11", "space_group": "Fm-3m", "share_of_atoms": 0.033, "formation_energy_eV_per_atom": -0.992, "structure_is_by_analogy": true}], "energy_above_that_mixture_meV_per_atom": -1}, "notes_on_the_results": {"notes": ["The relaxed crystal is itself among the listed phases, one built by analogy with a form of LaPt₂GaSi.", "No lower state came from starting with parallel or opposed spins."]}, "run_times": {"relaxation_and_ground_state": ["The learned potential PET-MAD, first guess at the structure, which DFT may not use (10 atoms): 10 s on 4 vCPUs (AMD EPYC).", "Our DFT code, r²SCAN single point, 9 runs (10 atoms): from 8 s (200 k-points, light settings) to 17 s (196 k-points, spin-polarised, light settings) on 4 vCPUs (AMD EPYC), summing to 1.8 min.", "Our DFT code, r²SCAN single point, 3 runs (20 atoms, spin-polarised, light settings): from 12 s (98 k-points) to 18 s (108 k-points) on 16 vCPUs (AMD EPYC), summing to 43 s.", "Our DFT code, r²SCAN relaxation (10 atoms, 196 k-points, 5 steps): 20 s on 4 vCPUs (AMD EPYC).", "Our DFT code, r²SCAN single point with band energies (10 atoms, 256 k-points, bands at 115 k-points): 11 s on 16 vCPUs (AMD EPYC).", "Our DFT code, r²SCAN single point with density of states (10 atoms, 147 k-points, 1,176-point k-mesh for the density of states): 10 s on 16 vCPUs (AMD EPYC).", "Our DFT code, r²SCAN+SOC single point with density of states (10 atoms, 147 k-points, 1,176-point k-mesh for the density of states): 25 s on 16 vCPUs (AMD EPYC).", "Together these used 33 vCPU-minutes."]}}